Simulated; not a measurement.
{"formula": "Sc2CrInC", "space_group": "P4/mmm", "property": "magnetic moments under pressure", "method": {"name": "r²SCAN, from cells of slightly less and more volume with the shape and atoms relaxed, at 0 K", "program": "dft", "known_error": "In our tests of r²SCAN on three strongly magnetic metals, the net moment's fall with pressure was within 12% of the measured one in two of them, but three times too small in YFe₂, and in 29 crystals whose d ln m/d ln V was 1 or more, another meta-GGA found no magnetic order in half, and typically differed by a factor of two in the rest."}, "notes": ["The remaining notes are on the crystal's structure and ground state.", "r²SCAN puts the magnetic metals Cr, Fe and Co too low in energy beside many of their compounds, so one that has been made can seem unstable, most of all where that element is among its competing phases.", "r²SCAN can give a metal moments that are too large, or that the real one lacks, and can choose the wrong order."], "structure": {"cell": {"a": 4.531, "c": 4.129}, "sites": [["Sc", "2e", 0, 0.5, 0.5], ["Cr", "1a", 0, 0, 0], ["In", "1c", 0.5, 0.5, 0], ["C", "1b", 0, 0, 0.5]], "relaxed_in": "r²SCAN", "starting_structure": "a calculated one from the Alexandria database"}, "values": {"log_moment_slope_with_log_volume": 0.86, "hydrostatic_bulk_modulus_GPa": 107}, "ground_state": {"method": "r²SCAN", "program": "dft", "energy_above_hull_meV_per_atom": 28, "magnetic_order": "antiferromagnetic"}, "notes_on_the_results": {"notes": ["With 2% less and more volume (steps of 0.02 in ln V), and the shape and atoms relaxed, in the same magnetic order, the pressure changes by +2.22 and −2.05 GPa, which is a bulk modulus of 107 GPa. Each 1% of volume changes a by 0.32% and c by 0.36%.", "The integral of the spin density's size, which is 0.75 μB per atom, changes by −1.75% when squeezed and by +1.68% when stretched, so d ln m/d ln V is 0.86."]}, "run_times": {"this_property": ["r²SCAN relaxation in a fixed cell, 5 runs (10 atoms, 512 k-points, spin-polarised, 1 step): 14 to 25 s each on 16 vCPUs (Intel Xeon), summing to 91 s."]}}